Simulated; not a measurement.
{"formula": "Fe3Sn", "space_group": "Pmmn", "property": "Mössbauer parameters", "of": {"nucleus": "119Sn"}, "method": {"name": "r²SCAN", "program": "dft", "known_error": "In our tests its isomer shifts missed 27 measured ones by 0.12 mm/s on average, and its splittings were typically a quarter off, and too large for tin(II)."}, "notes": ["The parameters are for atoms at rest. Velocities are for the γ ray of 23.87 keV. The splitting has the sign of eQVzz, for the excited level's tabulated quadrupole moment Q of −132 mb (Stone, IAEA, INDC(NDS)-0833, 2021).", "The hyperfine field rests on the calculated magnetic order, leaves out its orbital and dipolar parts, and isn't given as a value. At Sb in Pd₂MnSb it was 15% too large (Phys. Rev. C 13, OSTI 7362589).", "The isomer shift is against CaSnO₃ or SnO₂, from the density at the nucleus by a straight line that is fitted to the measured shifts of 27 sites. How well it ranks similar crystals hasn't been tested.", "Spin–orbit coupling is left out, which can move the gradients at and beside Sn. In our tests it moved some heavy elements' by next to nothing, and Bi's in Bi₂Se₃ by over half.", "The gradients are those of the magnetic state, whose order, uneven filling of the orbitals or slight distortion can give a site a gradient or an asymmetry that the structure's symmetry forbids.", "The remaining notes are on the crystal's structure and ground state.", "r²SCAN puts the magnetic metals Cr, Fe and Co too low in energy beside many of their compounds, so one that has been made can seem unstable, most of all where that element is among its competing phases. r²SCAN puts grey tin, the reference for Sn, about 0.1 eV per atom too far below white tin, the metal (against the real difference in Mehl et al., arXiv:2010.07168). So a metal's formation energy can be about 0.1 eV too high for each Sn atom, as our fit to measured intermetallics also finds, with a wide scatter. That changes its energy above the hull only where elemental Sn is a competing phase.", "r²SCAN can give a metal moments that are too large, or that the real one lacks, and can choose the wrong order."], "structure": {"origin_choice": 2, "cell": {"a": 4.385, "b": 5.364, "c": 4.815}, "sites": [["Fe", "2a", 0.25, 0.25, 0.2194], ["Fe", "4e", 0.25, 0.503, 0.646], ["Sn", "2b", 0.25, 0.75, 0.1424]], "relaxed_in": "r²SCAN", "starting_structure": "a guess, made by putting other elements into another crystal's structure, and relaxing or resizing it with learned potentials"}, "values": {"sites": {"Sn": {"isomer_shift_mm_per_s": 1.48, "quadrupole_splitting_mm_per_s": -0.23, "Vzz_1e21_V_per_m2": 2.66, "asymmetry": 0.4, "Vzz_axis": "along a", "contact_hyperfine_field_T": null}}}, "ground_state": {"method": "r²SCAN", "program": "dft", "energy_above_hull_meV_per_atom": 115, "magnetic_order": "ferromagnetic"}, "notes_on_the_results": {"notes": ["At Sn the calculation gives a contact hyperfine field of +14.3 T, counted as positive along the crystal's net spin moment.", "By Löwdin's projections, Sn's valence shell holds 1.49 s and 3.41 p electrons, of which the p orbital along the axis of Vzz holds 1.14 electrons, and the two across it 1.13 each on average. These counts move charge from anions to cations, so they compare only between sites with like neighbours, and to about 0.03 electron. In our tests an imbalance of under 0.2 electron followed the gradient poorly. In a few test crystals an s electron was worth about +3.6 mm/s of shift, and a p electron −0.4.", "The remaining notes are on the crystal's structure and ground state.", "Another structure of this formula, a measured one (COD 1538363) in space group P6_3/mmc, lies 50 meV per atom below the crystal."]}, "run_times": {"this_property": ["r²SCAN single point with electric field gradients, 2 runs (8 atoms, spin-polarised): 96 s (3,432 k-points) and 96 s (1,620 k-points) on 16 vCPUs.", "r²SCAN single point (8 atoms, 784 k-points, spin-polarised): 72 s on 16 vCPUs (Intel Xeon).", "Together these used 70 vCPU-minutes."]}}